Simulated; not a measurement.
{"layers_of": "NH", "formula": "HN", "series": "Only the coverage changes.", "face": "Al₃Ta(110)", "about": "Part of a network of reactions for the thermal atomic layer deposition of Al3Ta on itself. The slab was cut from the crystal at rev-vdW-DF2's lattice (a = 3.846, c = 8.550 Å), and is 8.1 Å thick, with its lowest 57% of atoms held and Al outermost. In rev-vdW-DF2 it had the lowest surface energy of 23 endings of 9 low-index faces that aren't polar, each in its smallest cell, at chemical potentials midway between those of the film's equilibria with its two neighbouring solids. In rev-vdW-DF2's tests of this slab with Cl, CO and an adatom, a finer k-mesh than the energies' moved an energy of adsorption by up to 0.01 eV (0.7%), a wider cell (where the site was the same) by 0.01 eV (0.6%), and more held layers by 0.04 eV (2.3%), where the percentages are of those energies' mean size.", "method": "Plane-wave PAW DFT in our DFT code. rev-vdW-DF2 made the structures and vibrations, from starts that learned potentials proposed, and r²SCAN+rVV10, optB88-vdW and RPBE are single points on those structures. optB88-vdW is close kin to rev-vdW-DF2, so their agreement shows little. RPBE has no dispersion, so it binds large fragments too weakly, to the slab and to each other. A star marks what is adsorbed. Energies are electronic, with no zero-point energy unless they say so. PET-MAD ran with D3 dispersion. The slab is Al66Ta18, with its lowest 48 atoms held, in a cell of 1.40 nm² by 25 Å, with a dipole correction. Its k-mesh is 2×2 shifted for structures and 3×3 for energies, which are extrapolated from a Gaussian smearing of 0.2 eV. Each energy had a search for lower electronic states. rev-vdW-DF2's also tested for a magnet, and the other methods have spin only where it found one. Each layer is the lowest that was found with every copy whole and touching the slab, and with no atom of the slab over about 1.8 Å from its site. It has to repeat with the cell, so an order that doesn't fit is missed. Copies may not come within bonding distance, of about 1.25 single bonds, except by metal, Si or B atoms, or as bare P. Nothing here tests a layer against breaking up, or against a compound of the film.", "known_errors": ["Against 9 binding energies of H, O and small molecules on Ru, Rh and Ir, derived from measurements, the mean absolute error was 0.33 eV (29% of the mean size) in rev-vdW-DF2, 0.49 (43%) in r²SCAN+rVV10, 0.33 (29%) in optB88-vdW and 0.29 (25%) in RPBE. In rev-vdW-DF2, all of them were too strong. RPBE's error is mostly that of NH₃ and two alkanes, which it binds too weakly or not at all. In rev-vdW-DF2, 7 differences between them of over 0.2 eV (0.61 on average) were 25% off, and 100% had the right sign. So rev-vdW-DF2 missed our pass mark (0.2 eV and 25%, with differences under 50% off and 85% right in sign). Trends between faces are barely tested. No measured case had a halogen, a precursor or a large ligand, or was on Mo or a compound.", "Against the 7 densest layers seen in vacuum on Ru and Rh, the mean absolute error was 0.10 of a layer (17% of the mean size) in rev-vdW-DF2, 0.14 (23%) in r²SCAN+rVV10, 0.10 (17%) in optB88-vdW and 0.08 (14%) in RPBE. Ours end where one more molecule binds by under 30 kT, partly at assumed temperatures, and Cl's and Br's were 56% and 31% too dense in rev-vdW-DF2, though slow sticking may limit the measured ones. Against 2 measured falls of binding with coverage on Ru, the mean absolute error was 0.18 eV (41% of the mean size) in rev-vdW-DF2, 0.15 (34%) in r²SCAN+rVV10, 0.18 (40%) in optB88-vdW and 0.07 (16%) in RPBE. So rev-vdW-DF2 met our pass mark (20% in the layers, and 0.2 eV and 50% in the falls). No measured case was of a large ligand, or on Mo or a compound.", "For 42 random fragments and faces, a search twice as long from another seed differed by 0.010 eV a copy on average over 216 counts (4% of their mean change with coverage), and 0.24 at worst, where no atom of the slab had moved by over 0.8 Å. Where one had, it was 0.037 eV a copy on average over 69 counts (11% of their mean change with coverage), and 0.23 at worst.", "In 54 random cases with no spin in the narrower cells, VASP's r²SCAN+rVV10 gave the changes in a copy's mean energy with coverage within 0.011 eV of this program's on average (2.4% of their mean size), and 0.05 eV at worst."], "search": "At each count the learned potential PET-MAD began 64 to 96 relaxations, of ordered and random arrangements and of changes to the lowest. Another learned potential also ranked the lowest, with short anneals. DFT relaxed up to 4 of each count, and a lower one may exist.", "reaction": "NH3(g) → NH* + H2(g)", "how_to_read": "A further copy's energy is the mean for those added since the row before. Structures have z from the clean slab's highest atom. Distances between copies leave out H. Only the last listed copy vibrates, with everything else still, and it needn't be a typical one.", "clean_face_in_rev-vdW-DF2": {"sides_Å": [[10.88, 0.0], [-2.72, 12.82]], "repeats_of_its_smallest_cell": 6, "work_function_eV": 4.01, "highest_atoms_Å": "Ta 2.72 0.00 -1.26; Ta 8.16 0.00 -1.26; Ta 5.44 4.28 -1.26; Ta 0.00 4.27 -1.26; Ta 2.72 8.55 -1.26; Ta 8.16 8.55 -1.26; Al 5.44 0.00 -1.05; Al 0.00 0.00 -1.05; Al 8.16 4.28 -1.05; Al 2.72 4.27 -1.05; Al 5.44 8.55 -1.05; Al 0.00 8.55 -1.05; Al 6.80 2.14 0.00; Al 1.36 2.14 0.00; Al -1.36 6.41 0.00; Al 4.08 6.41 0.00; Al 6.80 10.69 0.00; Al 1.36 10.69 0.00; Al 4.08 2.14 0.00; Al 9.52 2.14 0.00; Al 6.80 6.41 0.00; Al 1.36 6.41 0.00; Al 4.08 10.69 0.00; Al -1.36 10.69 0.00"}, "layers": [{"copies": 1, "per_nm²": 0.7, "each_further_copy_eV": {"rev-vdW-DF2": -0.91, "r²SCAN+rVV10": -0.91, "optB88-vdW": -1.03, "RPBE": -0.43, "range": "0.60 eV, 73% of their mean size (0.12 eV without RPBE)", "signs": "agree"}, "in_rev-vdW-DF2": {"copies_by_their_bonds": {"N to 2 Al and 1 Ta": 1}, "bonds_to_the_slab_Å": {"N–Al": "1.86", "N–Ta": "2.38"}, "mean_bader_charge_e": -1.52, "work_function_eV": 3.87, "largest_move_of_a_slab_atom_Å": 0.17, "the_last_copy's_wavenumbers_cm-1": "279 507 576 651 827 3444", "structure_Å": "N 8.16 1.38 0.76; H 8.15 0.83 1.61"}}, {"copies": 3, "per_nm²": 2.2, "each_further_copy_eV": {"rev-vdW-DF2": -0.91, "r²SCAN+rVV10": -0.92, "optB88-vdW": -1.03, "RPBE": -0.43, "range": "0.60 eV, 73% of their mean size (0.12 eV without RPBE)", "signs": "agree"}, "mean_of_all_copies_eV": {"rev-vdW-DF2": -0.91, "r²SCAN+rVV10": -0.92, "optB88-vdW": -1.03, "RPBE": -0.43}, "in_rev-vdW-DF2": {"copies_by_their_bonds": {"N to 2 Al and 1 Ta": 3}, "bonds_to_the_slab_Å": {"N–Al": "1.85 to 1.86", "N–Ta": "2.38 to 2.40"}, "to_the_nearest_other_copy_Å": "5.09 to 5.75", "mean_bader_charge_e": -1.53, "work_function_eV": 3.6, "largest_move_of_a_slab_atom_Å": 0.19, "the_last_copy's_wavenumbers_cm-1": "272 509 569 644 815 3447", "structure_Å": "N 0.00 11.43 0.75; H 0.00 11.99 1.61; N -0.01 5.68 0.76; H -0.01 5.14 1.63; N 8.15 1.38 0.76; H 8.14 0.81 1.61"}}, {"copies": 6, "per_nm²": 4.3, "each_further_copy_eV": {"rev-vdW-DF2": -0.7, "r²SCAN+rVV10": -0.7, "optB88-vdW": -0.8, "RPBE": -0.22, "range": "0.58 eV, 96% of their mean size (0.10 eV without RPBE)", "signs": "agree"}, "mean_of_all_copies_eV": {"rev-vdW-DF2": -0.81, "r²SCAN+rVV10": -0.81, "optB88-vdW": -0.91, "RPBE": -0.32}, "in_rev-vdW-DF2": {"copies_by_their_bonds": {"N to 2 Al and 1 Ta": 6}, "bonds_to_the_slab_Å": {"N–Al": "1.85", "N–Ta": "2.39"}, "to_the_nearest_other_copy_Å": "5.07", "work_function_eV": 3.25, "largest_move_of_a_slab_atom_Å": 0.11, "the_last_copy's_wavenumbers_cm-1": "261 531 570 634 789 3465", "structure_Å": "N 2.72 1.33 0.78; H 2.72 0.77 1.64; N 0.00 5.60 0.78; H 0.00 5.05 1.64; N 8.16 9.88 0.78; H 8.16 9.32 1.64; N 8.16 1.33 0.78; H 8.16 0.78 1.64; N 5.44 5.60 0.78; H 5.44 5.05 1.64; N 2.72 9.88 0.78; H 2.72 9.32 1.64"}}, {"copies": 9, "per_nm²": 6.5, "each_further_copy_eV": {"rev-vdW-DF2": -0.37, "r²SCAN+rVV10": -0.48, "optB88-vdW": -0.49, "RPBE": 0.13, "range": "0.62 eV, 169% of their mean size (0.12 eV without RPBE)", "signs": "differ, but only by RPBE's"}, "mean_of_all_copies_eV": {"rev-vdW-DF2": -0.66, "r²SCAN+rVV10": -0.7, "optB88-vdW": -0.77, "RPBE": -0.17}, "in_rev-vdW-DF2": {"copies_by_their_bonds": {"N to 2 Al and 1 Ta": 9}, "bonds_to_the_slab_Å": {"N–Al": "1.80 to 1.84", "N–Ta": "2.41 to 2.44"}, "to_the_nearest_other_copy_Å": "2.81 to 3.25", "work_function_eV": 2.99, "largest_move_of_a_slab_atom_Å": 0.2, "the_last_copy's_wavenumbers_cm-1": "257 576 603 672 751 3441", "structure_Å": "N 0.12 5.50 0.83; H 0.14 4.94 1.67; N 2.62 1.23 0.83; H 2.59 0.67 1.67; N 5.42 11.42 0.84; H 5.40 11.86 1.76; N 8.19 7.14 0.85; H 8.18 7.58 1.77; N 5.43 2.87 0.85; H 5.44 3.32 1.76; N 5.33 5.69 0.83; H 5.32 5.22 1.74; N 8.28 9.95 0.83; H 8.29 9.48 1.73; N 2.62 9.79 0.84; H 2.59 9.23 1.68; N 8.29 1.41 0.83; H 8.31 0.94 1.74"}}, {"copies": 12, "per_nm²": 8.6, "mean_of_all_copies_eV": {"rev-vdW-DF2": -0.68, "r²SCAN+rVV10": -0.7, "optB88-vdW": -0.8, "RPBE": -0.17}, "in_rev-vdW-DF2": {"copies_by_their_bonds": {"N to 2 Al and 1 Ta": 8, "N to 3 Al and 1 Ta": 2, "N to 2 Al": 2}, "bonds_to_the_slab_Å": {"N–Al": "1.80 to 2.02", "N–Ta": "2.34 to 2.67"}, "to_the_nearest_other_copy_Å": "2.75 to 3.07", "work_function_eV": 3.28, "largest_move_of_a_slab_atom_Å": 0.88, "the_last_copy_is_bonded": "N to 2 Al", "the_last_copy's_wavenumbers_cm-1": "205 491 533 613 787 3413", "structure_Å": "N 0.13 11.35 0.82; H 0.15 11.83 1.72; N 8.10 7.08 0.76; H 8.01 7.55 1.66; N 5.39 2.83 0.70; H 5.34 3.32 1.60; N 2.08 5.31 0.18; H 2.09 4.72 1.03; N 7.43 13.79 0.17; H 7.42 13.20 1.02; N 5.17 5.65 0.75; H 5.18 5.22 1.68; N 2.47 1.33 0.75; H 2.55 0.90 1.67; N 8.12 9.90 0.87; H 8.14 9.46 1.79; N 5.37 11.61 0.80; H 5.33 12.15 1.67; N 0.06 3.48 0.97; H 0.25 4.20 1.67; N 8.03 2.13 1.83; H 7.70 2.75 2.58; N 0.05 6.76 1.69; H -0.25 7.48 2.35"}}, {"copies": 15, "per_nm²": 10.8, "mean_of_all_copies_eV": {"rev-vdW-DF2": -0.68, "r²SCAN+rVV10": -0.69, "optB88-vdW": -0.81, "RPBE": -0.17}, "in_rev-vdW-DF2": {"copies_by_their_bonds": {"N to 2 Al and 1 Ta": 9, "N to 2 Al": 3, "N to 3 Al and 1 Ta": 2, "N to 3 Al": 1}, "bonds_to_the_slab_Å": {"N–Al": "1.79 to 2.06", "N–Ta": "2.18 to 2.56"}, "to_the_nearest_other_copy_Å": "2.68 to 3.10", "work_function_eV": 3.29, "largest_move_of_a_slab_atom_Å": 1.42, "the_last_copy_is_bonded": "N to 3 Al and 1 Ta", "the_last_copy's_wavenumbers_cm-1": "286 447 622 884 926 3204", "structure_Å": "N -0.15 5.78 0.70; H -0.13 5.36 1.64; N -0.16 11.39 0.55; H -0.12 11.85 1.46; N 5.42 2.96 0.75; H 5.35 3.38 1.68; N 5.44 11.47 0.51; H 5.54 12.10 1.32; N 2.42 7.52 1.04; H 1.96 8.17 1.68; N 2.52 10.82 1.72; H 2.42 11.49 2.49; N 0.14 3.12 0.84; H 0.52 3.61 1.65; N 8.06 2.03 1.73; H 7.90 2.54 2.60; N 2.64 1.29 0.78; H 2.81 0.85 1.69; N 8.08 10.46 1.79; H 8.15 10.91 2.70; N 5.02 5.87 0.71; H 5.09 5.35 1.60; N 8.02 7.56 0.91; H 8.20 8.19 1.70; N 5.14 8.95 1.72; H 5.17 8.96 2.75; N 7.60 5.00 0.11; H 7.59 4.47 1.00; N 10.24 0.57 0.16; H 10.27 -0.08 0.97"}}, {"copies": 18, "per_nm²": 12.9, "mean_of_all_copies_eV": {"rev-vdW-DF2": -0.61, "r²SCAN+rVV10": -0.63, "optB88-vdW": -0.74, "RPBE": -0.06}, "in_rev-vdW-DF2": {"copies_by_their_bonds": {"N to 2 Al and 1 Ta": 12, "N to 2 Al": 3, "N to 3 Al and 1 Ta": 2, "N to 3 Al": 1}, "bonds_to_the_slab_Å": {"N–Al": "1.78 to 2.06", "N–Ta": "2.19 to 2.57"}, "to_the_nearest_other_copy_Å": "2.61 to 3.10", "work_function_eV": 3.2, "largest_move_of_a_slab_atom_Å": 1.42, "the_last_copy_is_bonded": "N to 2 Al and 1 Ta", "the_last_copy's_wavenumbers_cm-1": "322 496 626 768 827 3363", "structure_Å": "N -1.04 9.01 0.02; H -0.92 8.43 0.86; N 5.19 8.87 1.74; H 5.20 8.88 2.77; N 7.46 4.96 0.10; H 7.46 4.51 1.03; N 8.12 10.47 1.85; H 7.97 11.08 2.66; N -0.28 5.94 0.76; H -0.25 5.46 1.67; N 4.92 5.85 0.68; H 5.06 5.35 1.57; N 5.57 11.32 0.47; H 5.60 11.95 1.30; N 0.07 11.56 0.71; H 0.31 12.11 1.54; N 2.39 7.70 1.11; H 2.05 8.44 1.73; N 8.02 2.28 1.93; H 7.97 2.91 2.73; N 5.21 3.06 0.83; H 4.93 3.56 1.68; N 0.06 3.15 0.92; H 0.50 3.62 1.70; N 10.02 0.67 0.15; H 10.07 0.02 0.96; N 1.99 4.76 0.10; H 2.18 4.22 0.95; N 2.66 10.83 1.68; H 2.53 11.30 2.57; N 6.54 0.41 0.10; H 6.35 -0.24 0.88; N 2.51 1.45 0.76; H 2.62 1.06 1.71; N 7.89 7.50 0.88; H 8.14 8.07 1.69"}}, {"copies": 21, "per_nm²": 15.1, "mean_of_all_copies_eV": {"rev-vdW-DF2": -0.56, "r²SCAN+rVV10": -0.58, "optB88-vdW": -0.7, "RPBE": -0.02}, "in_rev-vdW-DF2": {"copies_by_their_bonds": {"N to 3 Al and 1 Ta": 9, "N to 2 Al": 6, "N to 2 Al and 1 Ta": 6}, "bonds_to_the_slab_Å": {"N–Al": "1.80 to 2.22", "N–Ta": "2.19 to 2.47"}, "to_the_nearest_other_copy_Å": "2.62 to 2.91", "mean_bader_charge_e": -1.56, "work_function_eV": 3.44, "largest_move_of_a_slab_atom_Å": 1.6, "the_last_copy_is_bonded": "N to 3 Al and 1 Ta", "the_last_copy's_wavenumbers_cm-1": "377 439 561 1026 1170 2920", "structure_Å": "N 6.73 -0.19 0.51; H 5.73 -0.14 0.80; N 9.45 4.08 0.51; H 8.45 4.14 0.80; N 1.29 8.36 0.51; H 0.29 8.41 0.80; N 0.20 6.42 2.54; H -0.13 6.87 3.38; N 2.92 10.69 2.54; H 2.59 11.15 3.38; N 8.36 2.14 2.54; H 8.03 2.60 3.38; N 5.71 5.35 0.79; H 5.63 4.89 1.70; N 8.43 9.62 0.79; H 8.34 9.17 1.70; N 3.00 1.07 0.79; H 2.91 0.62 1.70; N 6.18 11.17 1.79; H 6.60 10.84 2.66; N 0.74 2.62 1.79; H 1.17 2.28 2.66; N 3.46 6.89 1.79; H 3.88 6.56 2.66; N 8.73 6.88 0.66; H 8.60 7.47 1.49; N 0.57 11.16 0.66; H 0.44 11.74 1.50; N 6.01 2.61 0.66; H 5.88 3.19 1.49; N -2.00 12.23 0.12; H -1.86 12.68 1.04; N 3.44 3.68 0.12; H 3.58 4.13 1.04; N 6.16 7.95 0.12; H 6.30 8.40 1.04; N 9.23 1.00 0.34; H 9.28 0.26 1.09; N 1.07 5.28 0.34; H 1.13 4.53 1.09; N 3.79 9.55 0.34; H 3.85 8.81 1.09"}}], "denser_layers": "With 22 copies PET-MAD's relaxations left no such layer: two copies came within bonding distance (31 starts); one of the slab's atoms left its site (1 start). DFT didn't try that count. So the last row is where the search ended, and a real layer may saturate before or after it.", "unevenness": "In rev-vdW-DF2 these counts lie above patches of a thinner and a denser layer: 9 (0.66 eV a cell), 12 (0.28 eV a cell). Either the copies gather into islands, or the denser layer rebuilds the face, or the cell or the search missed a lower arrangement.", "whether_the_methods_agree_on_further_copies": {"margin_eV": 0.05, "on_each_member's_sign": {"agree": 3, "disagree": 1}, "on_each_pair's_order": {"agree": 5, "disagree": 0, "too_close_to_tell": 1}}, "doubts": ["Some of these results are doubtful; see the notes after them."], "notes_on_the_results": {"doubts": ["With 12, 15, 18, 21 in the cell, atoms of the slab move by up to 1.6 Å, which the listed structures don't show. So those energies include a lifting of atoms or a rebuilding of the face, which wasn't searched for itself. They can lie several eV a cell above the lowest, so no further copy's energy is listed between such a row and the next."]}, "run_times": ["a search for a fragment's layers with the learned potential PET-MAD (132 atoms): 2,971 s on 16 vCPUs (AMD EPYC).", "anneals by molecular dynamics, and relaxations with a learned potential, and not DFT, 8 runs (86 to 126 atoms): 74 to 107 s each on one shared H100.", "relaxations with a learned potential, and not DFT, 8 runs (86 to 126 atoms): 1 to 2 s each on one shared H100.", "rev-vdW-DF2 relaxation of a slab in our DFT code, 29 runs (84 to 126 atoms): 35 to 225 s each on 16 vCPUs (AMD EPYC, Intel Xeon).", "rev-vdW-DF2 single point on a slab in our DFT code, with a search for lower electronic states, 10 runs (84 to 126 atoms): 18 to 437 s each on 16 vCPUs (AMD EPYC).", "r²SCAN+rVV10 single point on a slab in our DFT code, with a search for lower electronic states, 9 runs (84 to 126 atoms): 126 to 296 s each on 16 vCPUs (AMD EPYC).", "optB88-vdW single point on a slab in our DFT code, with a search for lower electronic states, 9 runs (84 to 126 atoms): 29 to 97 s each on 16 vCPUs (AMD EPYC, Intel Xeon).", "RPBE single point on a slab in our DFT code, with a search for lower electronic states, 9 runs (84 to 126 atoms): 28 to 94 s each on 16 vCPUs (AMD EPYC, Intel Xeon).", "rev-vdW-DF2 force constants of an adsorbate by finite differences in our DFT code, 8 runs (86 to 126 atoms): 225 to 398 s each on 16 vCPUs (AMD EPYC)."]}